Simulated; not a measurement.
{"formula": "Mg3HgTe4", "space_group": "P-43m", "property": "surface energy and band edges", "of": {"face": "(1 0 0)", "termination": "half a plane of Mg, with 2 Te at 1.59 Å beneath it as cut"}, "method": {"name": "r²SCAN+rVV10 on a slab, with HSE06 for the band edges that are marked so", "program": "dft", "known_error": "In our tests on ten faces, ionisation energies were on average 0.4 eV off in HSE06 and 0.8 in r²SCAN, and up to 1.1 and 1.7 too low (MgO), and seven faces' affinities 0.3 and 0.4 eV off on average, and up to 0.9 and 1.2; the surface energy is untested."}, "notes": ["Those differ slightly, which adds to the error of any difference between the runs, and can by itself fail a check.", "The band edges are the crystal's own, and leave out the face's states in the gap.", "The cut leaves half of one plane on each side, and a face that ends in a whole plane can have very different values.", "The cut breaks 9.6 Mg–Te (2.78 Å) bonds per nm², for the two new faces together.", "The slab is bare and stoichiometric. A learned potential (PET-OMat) chose its cut and starting positions, from which r²SCAN+rVV10 relaxed it, with its middle held. A reconstruction may have been missed.", "The remaining notes are on the crystal's structure and ground state.", "The gap in r²SCAN+rVV10 is typically 20 to 30% too narrow, by our tests.", "With spin–orbit coupling a gap in r²SCAN+rVV10 is usually too narrow, so it needn't be nearer the real one than the gap without."], "caution": "Some of these results are doubtful; see the notes after them.", "structure": {"cell": {"a": 6.459}, "sites": [["Mg", "3c", 0, 0.5, 0.5], ["Hg", "1a", 0, 0, 0], ["Te", "4e", 0.2538, 0.2538, 0.2538]], "relaxed_in": "r²SCAN+rVV10", "starting_structure": "a calculated one, made by putting other elements into a structure from the Materials Project or the Crystallography Open Database and relaxing it with the learned potential PET-OMat", "slab": {"atoms": 24, "thickness_A": 19.4, "surface_cell": {"a": 6.46, "b": 6.46, "gamma": 90.0}}}, "values": {"surface_energy_J_per_m2": 0.57, "ionisation_energy_eV": 6.52, "electron_affinity_eV": 4.95, "ionisation_energy_hse06_eV": 6.73, "electron_affinity_hse06_eV": 4.75, "gap_at_face_eV": 1.05, "filled_surface_states_above_valence_top_eV": 0.51, "tensile_surface_stress_averaged_over_directions_N_per_m": -0.1, "outer_atoms_move_out_from_slab_middle_A": {"Mg": -2.82}}, "ground_state": {"method": "r²SCAN+rVV10", "program": "dft", "energy_above_hull_meV_per_atom": 10, "magnetic_order": "none"}, "notes_on_the_results": {"notes": ["Relaxing forms new Mg–Te bonds of 3.00 Å in place of severed ones.", "It moves Mg atoms by up to 2.8 Å, so the values are of a face that has rearranged, and may no longer end as it was cut.", "The values leave out spin–orbit coupling, which takes the crystal's gap from 1.56 to 1.32 eV, and can move both band edges.", "Another cut of this face gives 0.54 J/m², as the mean of its two sides."]}, "run_times": {"this_property": ["The learned potential PET-OMat, first guess at the structure, which DFT may not use (8 atoms): 8 s on 4 vCPUs (Intel Xeon).", "The learned potential PET-OMat, screening and relaxations of candidate slabs, 3 runs (at most 128 atoms): from 75 s (1 face) to 3.3 min (9 faces) on 16 vCPUs (AMD EPYC), summing to 6.2 min.", "r²SCAN+rVV10 single point, 11 runs: from 11 s (24 atoms, 16 k-points, cell with vacuum) to 1.8 min (48 atoms, 36 k-points, cell with vacuum) on 16 vCPUs (AMD EPYC), summing to 7.0 min.", "r²SCAN+rVV10 single point, 7 runs: from 7 s (8 atoms, 4×4×4 k-mesh) to 28 s (24 atoms, 4 k-points, cell with vacuum) on 4 vCPUs (AMD EPYC), summing to 1.8 min.", "r²SCAN+rVV10 relaxation in a fixed cell, 5 runs (cell with vacuum): from 22 s (24 atoms, 9 k-points, 8 steps) to 85 s (48 atoms, 6 k-points, 7 steps) on 16 vCPUs (AMD EPYC), summing to 4.1 min.", "r²SCAN+rVV10 relaxation in a fixed cell (16 atoms, 9 k-points, cell with vacuum, 8 steps): 20 s on 4 vCPUs (AMD EPYC 9R45).", "r²SCAN+rVV10 single point with band energies, 3 runs (cell with vacuum): from 26 s (24 atoms, 16 k-points, bands at 11 k-points) to 1.7 min (48 atoms, 8 k-points, bands at 17 k-points) on 16 vCPUs (AMD EPYC), summing to 3.3 min.", "r²SCAN+rVV10 single point with band energies (8 atoms, 32 k-points, bands at 1 k-point): 7 s on 4 vCPUs (AMD EPYC).", "HSE06 single point (8 atoms, 32 k-points): 8 s on 16 vCPUs (AMD EPYC).", "HSE06 single point, 4 runs (cell with vacuum): from 84 s (16 atoms, 4 k-points) to 20 min (32 atoms, 4 k-points) on 16 vCPUs (AMD EPYC), summing to 34 min.", "r²SCAN+rVV10 relaxation in a fixed cell, 2 runs (4 k-points, cell with vacuum): 5.9 min (32 atoms, 10 steps) and 7.7 min (48 atoms, 7 steps) on 16 vCPUs (AMD EPYC).", "r²SCAN+rVV10 single point, 3 runs (cell with vacuum): from 36 s (32 atoms, 4 k-points) to 1.8 min (48 atoms, 9 k-points) on 16 vCPUs (AMD EPYC), summing to 3.2 min.", "r²SCAN+rVV10 single point with band energies (48 atoms, 9 k-points, bands at 12 k-points, cell with vacuum): 5.2 min on 16 vCPUs (AMD EPYC).", "Together these used 21 vCPU-hours.", "These runs were for 4 cuts of its faces together."]}}